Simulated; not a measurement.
{"formula": "InAl3P4", "space_group": "P-43m", "property": "a dopant's or impurity's charge states, levels and formation energy", "of": {"defect": "Cu on In's site"}, "series": ["Guests on In's site in InAl3P4 (P-43m)", "Cu on In's site in different crystals"], "results": {"r²SCAN": {"method": {"name": "r²SCAN supercell at one k-point, searched from several starting structures in PBEsol, corrected for its size, and set against HSE06's band edges, with the energies of the states that are stable or nearly so from a larger supercell of 96 atoms", "program": "VASP 6.6.1 for the supercells and the alignment of the band edges, and our DFT code for the host's permittivities, gap in HSE06 and competing phases, with our own scripts for the search, the relaxations and the size correction", "known_error": "As it's run here, against 45 measured levels of 3d metals on a site (19 in Si or Ge), this method was 0.21 eV off on average, or 17% of the gap (101% at worst), and mostly too high, where guessing mid-gap is 24% off. Any that it didn't find in the gap (8) count as at its edge. That missed our pass mark, since it often mistook the change from one guest to another. As it's run here, 30 levels of 3d metals were 0.19 eV from measured ones on average, or 22% of their mean depth, and mostly too high. Any that it didn't find in the gap (1) count as at its edge. The tests of the method as it's run here weren't blind: the calculation, and our rules for which values count, were refined after results on those cases had been seen, though nothing was fitted to them. With earlier builds and no larger supercell, a blind test passed our mark on 28 levels of Ti to Cu, nearly all in tetrahedral semiconductors, whose depths were 0.18 eV from measured ones on average (21% of the mean depth), though both in gaps of over 3.5 eV were 0.8 eV too high. Formation energies were checked only for 8 interstitial 3d metals in Si, and were 0.43 eV (16%) from measured ones on average, and mostly too low.", "formation_energies": "They are VASP's, all lowered by 0.02 eV, which is our DFT code's difference from it on single points at a charge of −1, each with its own elements. That is because VASP's PAW files here are lighter."}, "values": {"host_band_gap_in_HSE06_eV": 2.4, "stable_charges": [1, 0, -1, -2], "transition_levels": [{"charges": "+1/0", "above_valence_band_eV": 0.2, "below_conduction_band_eV": 2.2}, {"charges": "0/-1", "above_valence_band_eV": 0.82, "below_conduction_band_eV": 1.58}, {"charges": "-1/-2", "above_valence_band_eV": 1.33, "below_conduction_band_eV": 1.07}], "formation_energy_with_fermi_level_at_valence_band_top_eV": {"+2": 2.52, "+1": 1.66, "0": 1.86, "-1": 2.68, "-2": 4.01}, "formation_energy_with_fermi_level_in_mid_gap_eV": 1.48, "growth_for_these_energies": {"favours_the_defect": "most", "chemical_potentials_from_elements_at_0_K_eV": {"Cu": -0.08, "In": -0.54}, "in_equilibrium_with": ["the phases into which the crystal would decompose, in its place", "solid Cu₂P from Alexandria", "solid CuP₂ from the Materials Project", "solid InP from the Materials Project"]}, "unpaired_electrons": {"+1": null, "0": null, "-1": 1, "-2": 0}, "capture_of_a_carrier": {"charge_before": -2, "captures": "hole", "zero_phonon_line_eV": 1.33, "relaxation_energy_eV": 0.18, "mean_phonon_energy_meV": 36, "huang_rhys_factor": 4.9, "classical_barrier_to_nonradiative_capture_eV": 1.91, "emission_peak_if_radiative_eV": 1.16, "emission_width_at_300_K_eV": 0.24}}, "bader_charges": {"method": "Bader's partition of r²SCAN's density in our DFT code, on VASP's structures and spins, in units of e. They are usually much smaller than formal charges.", "by_the_cell's_charge": {"+1": {"guest": 0.4, "atom_that_it_replaces": 0.95, "nearest_neighbours": [{"element": "P", "count": 4, "mean_charge": -1.64, "in_the_perfect_crystal": -1.89}]}, "0": {"guest": 0.39, "atom_that_it_replaces": 0.95, "nearest_neighbours": [{"element": "P", "count": 4, "mean_charge": -1.76, "in_the_perfect_crystal": -1.89}]}, "−1": {"guest": 0.37, "atom_that_it_replaces": 0.95, "nearest_neighbours": [{"element": "P", "count": 4, "mean_charge": -1.88, "in_the_perfect_crystal": -1.89}]}, "−2": {"guest": 0.27, "atom_that_it_replaces": 0.95, "nearest_neighbours": [{"element": "P", "count": 4, "mean_charge": -1.99, "in_the_perfect_crystal": -1.89}]}}}, "second_code": {"method": "Our DFT code repeated the stable states in r²SCAN as single points on VASP's structures and spins, with its own PAW files and its own energies of the elements. It then searched each for a lower electronic state, with the spin free and the atoms held. The structures, the band edges, any change in a larger supercell and any hydrogen-like estimate are taken from the first calculation, so those aren't checked.", "levels_above_valence_band": {"(+1/0)": {"VASP_eV": 0.2, "dft_eV": 0.2, "difference_as_percent_of_the_gap": 0.0}, "(0/−1)": {"VASP_eV": 0.82, "dft_eV": 0.82, "difference_as_percent_of_the_gap": -0.1}, "(−1/−2)": {"VASP_eV": 1.33, "dft_eV": 1.33, "difference_as_percent_of_the_gap": 0.0}}, "formation_energy_from_the_elements_in_mid_gap": {"VASP_eV": 1.96, "dft_eV": 1.94, "difference_as_percent": -1.2}, "search_by_charge": {"+1": "It found no state more than 0.05 eV lower.", "0": "It found no state more than 0.05 eV lower.", "−1": "It found no state more than 0.05 eV lower.", "−2": "It found no state more than 0.05 eV lower."}}, "g0w0": {"method": "Our DFT code ran G₀W₀ from r²SCAN, without spin–orbit coupling, on the host's own cell, with a k-mesh of 3×3×3, and on the defect's closed shells, with the supercell's 48 sites and one k-point. A closed shell's quasiparticle gives the level with the atoms held, and our own code corrects that for the cell's size, taking its charge as a point. VASP's energy of the relaxation that follows is added where an electron leaves, and subtracted where one arrives. A level that takes several electrons at once is the mean of its steps. These levels weren't converged in the cell's size or checked against measurements, and a d or f level can depend strongly on the functional from which G₀W₀ starts.", "host's_gap_eV": 2.68, "levels": {"(−1/−2)": {"r²SCAN's_level_as_percent_of_HSE06's_gap": 55, "G₀W₀'s_level_above_its_valence_band_eV": 1.43, "as_percent_of_its_gap": 53, "steps": [{"from_charge": -2, "to_charge": -1, "G₀W₀'s_level_with_the_atoms_held_eV": 1.29, "r²SCAN's_relaxation_energy_eV": 0.17, "change_in_a_larger_supercell_eV": -0.04}]}}}}, "HSE06": {"method": {"name": "HSE06 supercell at one k-point, with the atoms relaxed from where r²SCAN left them after a search in PBEsol, and also from where the other hybrid did, and corrected for its size, with r²SCAN's changes of energy in a larger supercell of 96 atoms", "program": "Our DFT code, after the semilocal runs in VASP 6.6.1, with our own scripts for the search, the relaxations and the size correction", "known_error": "As it's run here, against 45 measured levels of 3d metals on a site (19 in Si or Ge), this method was 0.18 eV off on average, or 16% of the gap (101% at worst), where guessing mid-gap is 24% off. Any that it didn't find in the gap (7) count as at its edge. That missed our pass mark, since it often mistook the change from one guest to another. As it's run here, 30 levels of 3d metals were 0.18 eV from measured ones on average, or 21% of their mean depth. Any that it didn't find in the gap (5) count as at its edge. The tests of the method as it's run here weren't blind: the calculation, and our rules for which values count, were refined after results on those cases had been seen, though nothing was fitted to them."}, "values": {"host_band_gap_eV": 2.4, "stable_charges": [1, 0, -1, -2], "transition_levels": [{"charges": "+1/0", "above_valence_band_eV": 0.06, "below_conduction_band_eV": 2.34}, {"charges": "0/-1", "above_valence_band_eV": 0.64, "below_conduction_band_eV": 1.76}, {"charges": "-1/-2", "above_valence_band_eV": 1.21, "below_conduction_band_eV": 1.19}], "capture_of_a_carrier": {"charge_before": -2, "captures": "hole", "zero_phonon_line_eV": 1.21, "relaxation_energy_eV": 0.2, "mean_phonon_energy_meV": 35, "huang_rhys_factor": 5.7, "classical_barrier_to_nonradiative_capture_eV": 1.29, "emission_peak_if_radiative_eV": 1.02, "emission_width_at_300_K_eV": 0.26}}}, "DD-RSH-CAM": {"method": {"name": "DD-RSH-CAM supercell at one k-point, with the atoms relaxed from where r²SCAN left them after a search in PBEsol, and also from where the other hybrid did, and corrected for its size, with r²SCAN's changes of energy in a larger supercell of 96 atoms", "program": "Our DFT code, after the semilocal runs in VASP 6.6.1, with our own scripts for the search, the relaxations and the size correction", "known_error": "As it's run here, against 42 measured levels of 3d metals on a site (19 in Si or Ge), this method was 0.23 eV off on average, or 19% of the gap (89% at worst), where guessing mid-gap is 24% off. Any that it didn't find in the gap (7) count as at its edge. That missed our pass mark, since it often mistook the change from one guest to another. It gave no value for 3 more. As it's run here, 27 levels of 3d metals were 0.44 eV from measured ones on average, or 51% of their mean depth. We count that as a miss. Any that it didn't find in the gap (7) count as at its edge. It gave no value for 3 more, which may be the harder ones. The tests of the method as it's run here weren't blind: the calculation, and our rules for which values count, were refined after results on those cases had been seen, though nothing was fitted to them."}, "values": {"host_band_gap_eV": 2.55, "stable_charges": [0, -1, -2], "transition_levels": [{"charges": "0/-1", "above_valence_band_eV": 0.45, "below_conduction_band_eV": 2.1}, {"charges": "-1/-2", "above_valence_band_eV": 1.86, "below_conduction_band_eV": 0.69}], "capture_of_a_carrier": {"charge_before": -2, "captures": "hole", "zero_phonon_line_eV": 1.86, "relaxation_energy_eV": 0.17, "mean_phonon_energy_meV": 39, "huang_rhys_factor": 4.4, "classical_barrier_to_nonradiative_capture_eV": 4.16, "emission_peak_if_radiative_eV": 1.69, "emission_width_at_300_K_eV": 0.24}}}}, "agreement": "The functionals r²SCAN, HSE06 and DD-RSH-CAM agree that this defect can turn negative (an acceptor level), but not on whether it can also turn positive (a donor level): in r²SCAN and HSE06 it is stable at a charge of +1, 0, −1 and −2; in DD-RSH-CAM at 0, −1 and −2. A level counts here however deep it is, and needn't dope the crystal. Of the levels that can be compared, (−1/−2) differs most: r²SCAN, HSE06 and DD-RSH-CAM put it 55%, 50% and 73% of the way up their gaps, and differ by 23% of the gap. These results aren't independent: the hybrids start from r²SCAN's structures and spins, or from each other's, and try no other charge, and r²SCAN takes HSE06's band edges.", "formation_energy_from_the_elements_in_mid_gap": {"about": "The guest comes from its element at 0 K, and any atom that it replaces returns to its own, so no compound limits their chemical potentials. The Fermi level is in the middle of HSE06's gap, and each method has its own lowest charge there. The elements have r²SCAN's structures and magnetic orders in each method, but for weak moments and moves worth under 0.05 eV, and any change that r²SCAN found in a larger supercell is added in each. Unless it's noted otherwise, the r²SCAN and rev-vdW-DF2 values are VASP's, shifted by our DFT code's difference from it on single points in r²SCAN. The HSE06 value comes from the same code and supercells as its levels, with no dispersion forces. The rev-vdW-DF2 value comes from single points in VASP on r²SCAN's structures and spins, at each charge within 0.5 eV of the lowest in r²SCAN. HSE06's and rev-vdW-DF2's formation energies haven't been checked against measurements.", "r²SCAN": {"program": "VASP, shifted towards our DFT code", "charge": -1, "energy_eV": 1.94}, "HSE06": {"program": "our DFT code", "charge": -1, "energy_eV": 1.91, "by_charge_with_fermi_level_at_valence_band_top_eV": {"+1": 2.4, "0": 2.46, "−1": 3.11, "−2": 4.32}}, "rev-vdW-DF2": {"program": "VASP, shifted towards our DFT code", "charge": -1, "energy_eV": 1.51}, "agreement": {"on_the_sign": "they agree", "spread_eV": 0.43, "spread_as_percent_of_the_mean_size": 24}}, "explaining_quantities": {"about": "These are for the first supercell, and the charges that came out stable, except those whose energy is only an estimate. Each functional relaxes from the last one's structure, and stops once it's predicted to gain under 8 meV more (16 in r²SCAN, after its first step), so distances may be a few hundredths of an Å off its own minimum, or still the last one's. One k-point can split bonds that should be equal, by as much as 6% for a soft centre in a narrow gap, and so a splitting of that size doesn't show a real distortion. A guest's move off its site may be false too. Orbitals are Kohn–Sham ones at the supercell's one k-point, which misses the band edges, and count from that functional's own valence-band top with no correction for the cell's charge, so they aren't transition levels. The nearest atoms needn't all be bonded.", "host_band_edges_on_r²SCAN's_structure_with_the_mean_potentials_aligned": {"r²SCAN": {"valence_band_top_eV": 0.0, "conduction_band_bottom_eV": 2.06}, "HSE06": {"valence_band_top_eV": -0.28, "conduction_band_bottom_eV": 2.12}}, "host_static_permittivity_in_r²SCAN_principal_values": [10.2, 10.2, 10.2], "r²SCAN": {"moments_and_shares": "within VASP's atomic spheres", "nearest_atoms_of_the_replaced_atom_Å": {"P": [2.52, 2.52, 2.52, 2.52]}, "by_charge": {"+1": {"is_settled": false, "nearest_atoms_Å": {"P": [2.33, 2.33, 2.33, 2.34]}, "guest_off_its_site_Å": 0.01, "largest_move_of_a_host_atom_Å": 0.2, "the_cell's_moment_μB": 3, "moment_on_the_guest_μB": 0.5, "highest_filled_orbital": {"eV": -0.36, "percent_on_the_guest": 11}, "lowest_empty_orbital": {"eV": 0.0, "percent_on_the_guest": 32}}, "0": {"is_settled": false, "nearest_atoms_Å": {"P": [2.3, 2.31, 2.35, 2.36]}, "guest_off_its_site_Å": 0.09, "largest_move_of_a_host_atom_Å": 0.22, "the_cell's_moment_μB": 2, "moment_on_the_guest_μB": 0.42, "highest_filled_orbital": {"eV": -0.06, "percent_on_the_guest": 33}, "lowest_empty_orbital": {"eV": 0.33, "percent_on_the_guest": 37}}, "-1": {"nearest_atoms_Å": {"P": [2.32, 2.32, 2.32, 2.32]}, "guest_off_its_site_Å": 0.01, "largest_move_of_a_host_atom_Å": 0.22, "the_cell's_moment_μB": 1, "moment_on_the_guest_μB": 0.29, "highest_filled_orbital": {"eV": 0.29, "percent_on_the_guest": 43}, "lowest_empty_orbital": {"eV": 0.63, "percent_on_the_guest": 48}}, "-2": {"nearest_atoms_Å": {"P": [2.31, 2.31, 2.31, 2.31]}, "guest_off_its_site_Å": 0.01, "largest_move_of_a_host_atom_Å": 0.21, "the_cell's_moment_μB": 0, "highest_filled_orbital": {"eV": 0.73, "percent_on_the_guest": 59}, "lowest_empty_orbital": {"eV": 2.59, "percent_on_the_guest": 2}}}}, "HSE06": {"moments_and_shares": "Hirshfeld's and Voronoi's, in our DFT code", "nearest_atoms_of_the_replaced_atom_Å": {"P": [2.52, 2.52, 2.52, 2.52]}, "by_charge": {"+1": {"nearest_atoms_Å": {"P": [2.35, 2.35, 2.36, 2.36]}, "guest_off_its_site_Å": 0.01, "largest_move_of_a_host_atom_Å": 0.17, "the_cell's_moment_μB": 3, "moment_on_the_guest_μB": 0.57, "highest_filled_orbital": {"eV": -0.45, "percent_on_the_guest": 3}, "lowest_empty_orbital": {"eV": 0.42, "percent_on_the_guest": 19}}, "0": {"nearest_atoms_Å": {"P": [2.31, 2.32, 2.37, 2.38]}, "guest_off_its_site_Å": 0.08, "largest_move_of_a_host_atom_Å": 0.2, "the_cell's_moment_μB": 2, "moment_on_the_guest_μB": 0.48, "highest_filled_orbital": {"eV": -0.16, "percent_on_the_guest": 14}, "lowest_empty_orbital": {"eV": 0.74, "percent_on_the_guest": 22}}, "-1": {"nearest_atoms_Å": {"P": [2.33, 2.33, 2.34, 2.34]}, "guest_off_its_site_Å": 0.01, "largest_move_of_a_host_atom_Å": 0.2, "the_cell's_moment_μB": 1, "moment_on_the_guest_μB": 0.38, "highest_filled_orbital": {"eV": 0.09, "percent_on_the_guest": 17}, "lowest_empty_orbital": {"eV": 1.16, "percent_on_the_guest": 35}}, "-2": {"nearest_atoms_Å": {"P": [2.32, 2.32, 2.33, 2.33]}, "guest_off_its_site_Å": 0.0, "largest_move_of_a_host_atom_Å": 0.19, "the_cell's_moment_μB": 0, "highest_filled_orbital": {"eV": 0.49, "percent_on_the_guest": 28}, "lowest_empty_orbital": {"eV": 2.95, "percent_on_the_guest": 1}}}}, "DD-RSH-CAM": {"moments_and_shares": "Hirshfeld's and Voronoi's, in our DFT code", "nearest_atoms_of_the_replaced_atom_Å": {"P": [2.52, 2.52, 2.52, 2.52]}, "by_charge": {"0": {"nearest_atoms_Å": {"P": [2.35, 2.36, 2.37, 2.67]}, "guest_off_its_site_Å": 0.16, "largest_move_of_a_host_atom_Å": 0.17, "the_cell's_moment_μB": 2, "moment_on_the_guest_μB": 0.92, "highest_filled_orbital": {"eV": -0.39, "percent_on_the_guest": 2}, "lowest_empty_orbital": {"eV": 0.72, "percent_on_the_guest": 9}}, "-1": {"nearest_atoms_Å": {"P": [2.39, 2.4, 2.4, 2.4]}, "guest_off_its_site_Å": 0.01, "largest_move_of_a_host_atom_Å": 0.13, "the_cell's_moment_μB": 1, "moment_on_the_guest_μB": 0.87, "highest_filled_orbital": {"eV": -0.2, "percent_on_the_guest": 7}, "lowest_empty_orbital": {"eV": 3.04, "percent_on_the_guest": 34}}, "-2": {"nearest_atoms_Å": {"P": [2.36, 2.36, 2.37, 2.37]}, "guest_off_its_site_Å": 0.0, "largest_move_of_a_host_atom_Å": 0.16, "the_cell's_moment_μB": 0, "highest_filled_orbital": {"eV": 0.38, "percent_on_the_guest": 19}, "lowest_empty_orbital": {"eV": 3.12, "percent_on_the_guest": 1}}}}}, "structure": {"host": {"relaxed_in": "r²SCAN", "relaxed_by": "our DFT code", "cell": {"a": 5.579}, "sites": [["In", "1a", 0, 0, 0], ["Al", "3c", 0, 0.5, 0.5], ["P", "4e", 0.261, 0.261, 0.261]], "starting_structure": "an ordered model of a disordered alloy, made by putting other elements into a structure from the Materials Project or the Crystallography Open Database and relaxing it with the learned potential PET-OMat"}, "defect_in_r²SCAN": {"supercell_vectors_Å": [[-5.579, -5.579, 5.579], [-5.579, 5.579, 5.579], [-5.579, 0.0, -11.159]], "the_16_nearest_atoms_from_the_guest_by_charge_Å": {"+1, not settled": [["P", 1.35, 1.35, 1.34], ["P", 1.36, -1.34, -1.35], ["P", -1.35, 1.35, -1.34], ["P", -1.36, -1.34, 1.35], ["Al", 0.04, -2.75, 2.75], ["Al", -0.04, -2.75, -2.76], ["Al", -2.76, -2.75, -0.03], ["Al", 2.76, -2.75, 0.03], ["Al", -0.03, 2.76, 2.76], ["Al", 0.03, 2.76, -2.77], ["Al", -2.76, 2.76, 0.04], ["Al", 2.77, -0.02, 2.76], ["Al", -2.77, -0.02, -2.76], ["Al", 2.77, 2.77, -0.04], ["Al", -2.76, 0.03, 2.77], ["Al", 2.77, 0.03, -2.78]], "0, not settled": [["P", 1.41, -1.21, -1.35], ["P", -1.41, -1.2, 1.37], ["P", -1.37, 1.41, -1.29], ["P", 1.35, 1.41, 1.32], ["Al", 0.0, -2.63, -2.71], ["Al", 0.0, -2.63, 2.73], ["Al", 2.77, -2.65, 0.0], ["Al", -2.78, -2.65, 0.02], ["Al", -2.77, 0.07, -2.73], ["Al", 2.77, 0.07, 2.74], ["Al", 0.01, 2.81, -2.72], ["Al", -0.02, 2.81, 2.74], ["Al", 2.79, 0.09, -2.78], ["Al", -2.8, 0.1, 2.8], ["Al", 2.76, 2.83, -0.02], ["Al", -2.77, 2.84, 0.04]], "-1": [["P", 1.37, -1.27, -1.37], ["P", -1.38, -1.27, 1.37], ["P", 1.35, 1.3, 1.37], ["P", -1.37, 1.29, -1.36], ["Al", 0.02, -2.7, -2.74], ["Al", 2.74, -2.7, -0.02], ["Al", -0.02, -2.7, 2.74], ["Al", 2.73, 2.71, 0.01], ["Al", -2.75, -2.7, 0.02], ["Al", -0.01, 2.71, -2.73], ["Al", -2.74, 2.71, 0.0], ["Al", 0.0, 2.71, 2.74], ["Al", 2.76, 0.03, 2.78], ["Al", -2.77, 0.03, -2.77], ["Al", 2.78, -0.01, -2.78], ["Al", -2.79, 0.0, 2.79]], "-2": [["P", -1.33, -1.33, 1.34], ["P", 1.33, -1.33, -1.34], ["P", 1.33, 1.34, 1.34], ["P", -1.33, 1.34, -1.33], ["Al", 2.73, 0.05, 2.72], ["Al", -2.73, 0.05, -2.72], ["Al", 2.72, 2.73, 0.03], ["Al", -0.02, 2.73, -2.73], ["Al", -2.73, 2.73, -0.03], ["Al", 0.02, 2.73, 2.73], ["Al", 2.73, -2.73, -0.05], ["Al", -2.73, -2.73, 0.05], ["Al", 2.73, -0.04, -2.74], ["Al", 0.05, -2.74, -2.73], ["Al", -0.05, -2.73, 2.73], ["Al", -2.73, -0.04, 2.74]]}}}, "notes": {"on all the methods": ["Charges from +4 to −4 were calculated, in a supercell of 48 atoms whose images lie 9.7 Å apart. There, at one mean-value k-point, away from Γ, VASP relaxed 56 defect structures with PBEsol, and then, with r²SCAN, the best at each charge that the defect held. A relaxation stops, often at its first step in the second functional, once it is predicted to gain under 4 meV more in the first or 8 meV in the second (16 after its first step), and that gain is counted. One that runs out of steps may have up to 50 meV left. The size correction (after Kumagai and Oba) uses a static permittivity of 10.2. Of the structures in PBEsol, 24 began from random distortions, at charges of +1, 0, −1 and −2. Where PBEsol left other forms near the best there, the lowest few were relaxed in r²SCAN too. That stage found no clearly lower state that is counted.", "Only the nearest neighbours are listed, so longer bonds may be left out.", "Every value leaves out spin–orbit coupling, which in r²SCAN narrows the host's gap by 0.04 eV (2%).", "The host was relaxed with its symmetry kept. On a coarser k-mesh that both codes took, VASP's gap with the supercell's PAW files differs from our DFT code's in HSE06 by +0.001 eV (+0.1%), and in DD-RSH-CAM by +0.004 eV (+0.1%).", "DD-RSH-CAM's share of exact exchange comes from the electronic permittivity in r²SCAN, and wasn't made self-consistent. Fitted to the screening in the random-phase approximation on r²SCAN's bands, its inverse range is 1.23 Å⁻¹.", "The search can still miss a lower structure. In 91 settled defects of a random sample, twelve further random starting structures at each charge that they held lowered the least energy at some Fermi level by over 0.1 eV in 11, in r²SCAN's first supercell. The median of those falls was 0.4 eV (17% of the gap), and the largest 1.9 eV. Counting unstable charges too, 27 of 424 states fell by over 0.1 eV. This record's values include no such further random structures.", "To scale any error here, 0.1 eV is 4.2% of this crystal's gap in HSE06. The tests and other runs of ours that the methods' notes cite mostly used earlier builds of the programs."], "on r²SCAN": ["Aligned by the mean electrostatic potential, HSE06's valence-band top lies 0.28 eV below r²SCAN's, and its conduction-band bottom 0.06 eV above r²SCAN's, whose gap is 2.06 eV with the supercell's settings. Unless it is said below, a deep level stays put while those edges move, so its depth changes by that edge's shift.", "With r²SCAN, VASP also relaxed the states that are stable or nearly so in a larger supercell, of 96 atoms whose images lie 13.7 Å apart, and corrected them likewise. That changed their energies by −0.22 eV at +1, −0.13 eV at 0, −0.02 eV at −1 and −0.06 eV at −2. The results include those changes, while the structures and the relaxation that follows a capture are the first cell's. Any other charge takes the change of the nearest one that was repeated. Counting from the valence-band top, the first cell alone gave (+1/0) at 0.11 eV; (0/−1) at 0.71 eV; (−1/−2) at 1.37 eV. A still larger cell might move (0/−1) by up to as much again, either way.", "At a charge of −2, it has 4 P at 2.31 Å, where In had 4 P at 2.52 Å. At a charge of −1, with one unpaired electron and 46% of the atoms' spin on one Cu, it has 4 P at 2.32 Å, where In had 4 P at 2.52 Å. At a charge of 0, with two unpaired electrons and 64% of the atoms' spin on one Cu and two P, it has 4 P at 2.30 to 2.36 Å, where In had 4 P at 2.52 Å. At a charge of +1, with three unpaired electrons and 53% of the atoms' spin on one Cu and two P, it has 4 P at 2.33 Å, where In had 4 P at 2.52 Å.", "These energies put the crystal 12 meV per atom above its competing phases of other formulas, which is within the functional's error, so it is taken as level with them, which narrows the chemical potentials' range or fixes them.", "At a charge of −2 the defect can capture a hole from the valence-band top, which frees 1.33 eV. The atoms then move, by 1.5 amu^½ Å in mass-weighted distance, and give 0.18 eV to phonons, so the emission peaks at 1.16 eV. Of that relaxation, 0.05 eV is the correction for the cell's size, mostly for the ions' polarisation beyond it. The motion and its forces are only those within the cell. By the forces that set off that motion, the phonons' mean energy is 36 meV, and so the Huang–Rhys factor is 4.9. That makes the band 0.19 eV wide at half its height in the cold, and 0.24 eV at 300 K. The two states' parabolas cross 1.9 eV up, which is the classical barrier to capture without light. Any error in HSE06's gap passes into these energies. Stiff modes rule the phonons' mean energy, so the Huang–Rhys factor is a lower bound. This isn't the light of a transition within Cu's own d or f shells, which wasn't calculated. In our tests of an earlier version of this method in GaN, emission peaks were 0.15 to 0.9 eV too low, or 4 to 26% of its gap.", "Where Cu has a partly filled d or f shell, its levels are less sure, since r²SCAN misplaces such a shell. The spin isn't settled, since in the first supercell, with one unpaired electron the charge of +1 lies only about 0.07 eV higher than with three; and with no unpaired electrons the charge of 0 lies only about 0.10 eV higher than with two.", "With the Fermi level at the valence-band top, the formation energy is 4.65 eV at a charge of +4 and 2.95 eV at +3. By these runs those charges are never stable, and in a larger cell the defect may not keep them.", "With the Fermi level less than 0.40 eV below the conduction-band bottom its energy is below zero, so it would form until it had pushed the Fermi level back.", "At a charge of +2, where it isn't stable, the last carriers may be the band's own, which only so small a cell holds near the defect. The level (+1/0) lies inside r²SCAN's own valence band, and would leave the gap if it moved with that edge to HSE06's. HSE06 often makes so wide a gap too narrow, by a few tenths of an eV or, in the widest, by over 2 eV, so levels may lie further from one edge or both than is given, and one just inside the true gap may be missed. The edges' error also passes into the formation energies of charged states, and of those with a shallow or localised carrier.", "The chemical potentials rest on energies at 0 K in r²SCAN, by our DFT code, of the elements, the host and any competing phases, each relaxed within its symmetry and searched for lower magnetic states in small cells. Those phases were picked from lists of known and predicted crystals by earlier calculations and learned potentials' estimates, so one may have been missed. Unmeasured cells that seem to be only the host with a little of the guest weren't counted.", "The potentials depend on a compound of which our lists have no measured structure. If it isn't really so stable, the defect would usually cost less."], "on HSE06": ["Our DFT code then relaxed the perfect cell and ten of the defect's structures in HSE06, on the same lattice. The perfect cell's atoms moved by up to 0.01 Å, which gained 0.00 eV, and the defect's structures were given the same moves beforehand. The valence-band top and the gap of 2.40 eV are HSE06's by our DFT code for the crystal's own cell, whose atoms were relaxed likewise, but on a k-mesh and with its symmetry kept. That hardly changed the gap.", "At each structure's end our DFT code searched for a lower electronic state, with the net spin free. The atoms were held in that search, so it can miss a state that is lower only once they have moved. For the states that count it found none more than 0.03 eV lower.", "At a charge of 0 the defect was also relaxed from the structure and spin that it has in DD-RSH-CAM, which gave no clearly lower state that it holds tightly.", "With r²SCAN, VASP also relaxed the states that are stable or nearly so in a larger supercell, of 96 atoms whose images lie 13.7 Å apart, and corrected them likewise. That changed their energies by −0.22 eV at +1, −0.13 eV at 0, −0.02 eV at −1 and −0.06 eV at −2. HSE06 wasn't run in that cell, and its energies at those charges are given the same changes. A still larger cell might move a level by up to as much again, either way. Any other charge takes the change of the nearest one that was repeated.", "As the Fermi level rises through the gap, the defect's charge goes from +1 to 0, then −1, then −2. (+1/0) lies 0.06 eV above the valence-band top and 2.34 eV below the conduction-band bottom. (0/−1) lies 0.64 eV above the valence-band top and 1.76 eV below the conduction-band bottom. (−1/−2) lies 1.21 eV above the valence-band top and 1.19 eV below the conduction-band bottom.", "Counting from the valence-band top, the study from r²SCAN's energies, in the same gap, has (+1/0) at 0.20 eV; (0/−1) at 0.82 eV; (−1/−2) at 1.33 eV.", "At a charge of −2, it has 4 P at 2.33 Å, where In had 4 P at 2.52 Å. At a charge of −1, with one unpaired electron and 37% of the atoms' spin on one Cu, it has 4 P at 2.34 Å, where In had 4 P at 2.52 Å. At a charge of 0, with two unpaired electrons and 55% of the atoms' spin on one Cu and two P, it has 4 P at 2.31 to 2.38 Å, where In had 4 P at 2.52 Å. At a charge of +1, with three unpaired electrons and 69% of the atoms' spin on one Cu and four P, it has 4 P at 2.36 Å, where In had 4 P at 2.52 Å.", "In HSE06 some of the charge is in a band at a charge of +4, so that state is left out.", "The defect's own relaxation in HSE06 gained 0.04 eV at +3, 0.02 eV at +2, 0.03 eV at +1, 0.02 eV at 0, 0.02 eV at −1 and 0.02 eV at −2.", "At a charge of −2 the defect can capture a hole from the valence-band top, which frees 1.21 eV. The atoms then move, by 1.7 amu^½ Å in mass-weighted distance, and give 0.20 eV to phonons, so the emission peaks at 1.02 eV. Of that relaxation, 0.05 eV is the correction for the cell's size, mostly for the ions' polarisation beyond it. The motion and its forces are only those within the cell. By the forces that set off that motion, the phonons' mean energy is 35 meV, and so the Huang–Rhys factor is 5.7. That makes the band 0.20 eV wide at half its height in the cold, and 0.26 eV at 300 K. The two states' parabolas cross 1.3 eV up, which is the classical barrier to capture without light. Any error in HSE06's gap passes into these energies. Stiff modes rule the phonons' mean energy, so the Huang–Rhys factor is a lower bound. This isn't the light of a transition within Cu's own d or f shells, which wasn't calculated. This hybrid's light, as it's calculated here, wasn't checked against measurement.", "Where Cu has a partly filled d or f shell, its levels are less sure, since its starting structures and spins come from semilocal functionals, and a hybrid too can misplace such a shell.", "The level (+1/0) lies so near the valence-band top that the charge +1 may not be stable. HSE06 often makes so wide a gap too narrow, by a few tenths of an eV or, in the widest, by over 2 eV, so levels may lie further from one edge or both than is given, and one just inside the true gap may be missed.", "The search can miss holes that are trapped on separate anions, and the hybrid was given a further start for them only where its notes say so, on one choice of atoms. So a state with several holes may lie lower than any here, by some tenths of an eV or more, which would move or add levels on the valence band's side."], "on DD-RSH-CAM": ["Our DFT code then relaxed the perfect cell and ten of the defect's structures in DD-RSH-CAM, on the same lattice. The perfect cell's atoms hardly moved. The valence-band top and the gap of 2.55 eV are DD-RSH-CAM's by our DFT code for the crystal's own cell, whose atoms were relaxed likewise, but on a k-mesh and with its symmetry kept. That hardly changed the gap. DD-RSH-CAM's share of exact exchange falls from 100% at short range to 13% at long range, which is the inverse of the crystal's electronic permittivity, and is half way between at 0.4 Å.", "At each structure's end our DFT code searched for a lower electronic state, with the net spin free. The atoms were held in that search, so it can miss a state that is lower only once they have moved. At a charge of +1 the state that counts is that search's, with three unpaired electrons, and lies 0.20 eV below the state with one unpaired electron from which the search began, which is part of its gain on relaxing.", "At a charge of 0 the defect was also relaxed from the structure and spin that it has in HSE06, which gave no clearly lower state that it holds tightly.", "With r²SCAN, VASP also relaxed the states that are stable or nearly so in a larger supercell, of 96 atoms whose images lie 13.7 Å apart, and corrected them likewise. That changed their energies by −0.22 eV at +1, −0.13 eV at 0, −0.02 eV at −1 and −0.06 eV at −2. DD-RSH-CAM wasn't run in that cell, and its energies at those charges are given the same changes. A still larger cell might move a level by up to as much again, either way. Any other charge takes the change of the nearest one that was repeated.", "As the Fermi level rises through the gap, the defect's charge goes from 0 to −1, then −2. (0/−1) lies 0.45 eV above the valence-band top and 2.10 eV below the conduction-band bottom. (−1/−2) lies 1.86 eV above the valence-band top and 0.69 eV below the conduction-band bottom. No positive state was found to be stable in the gap (though the crossing (+1/0) lies only 0.07 eV inside the valence band).", "Counting from the valence-band top, the study from r²SCAN's energies, in HSE06's gap of 2.4 eV, has (+1/0) at 0.20 eV; (0/−1) at 0.82 eV; (−1/−2) at 1.33 eV. That puts (+1/0) 2.20 eV, (0/−1) 1.58 eV and (−1/−2) 1.07 eV below HSE06's conduction-band bottom.", "At a charge of −2, it has 4 P at 2.36 Å, where In had 4 P at 2.52 Å. At a charge of −1, with one unpaired electron and 86% of the atoms' spin on one Cu, it has 4 P at 2.40 Å, where In had 4 P at 2.52 Å. At a charge of 0, with two unpaired electrons and 69% of the atoms' spin on one Cu and one P, it has 4 P at 2.35 to 2.67 Å, where In had 4 P at 2.52 Å.", "In DD-RSH-CAM some of the charge is in a band at a charge of +4, so that state is left out.", "The defect's own relaxation in DD-RSH-CAM gained 0.08 eV at +3, 0.21 eV at +2, 0.31 eV at +1, 0.21 eV at 0, 0.12 eV at −1 and 0.04 eV at −2.", "At a charge of −2 the defect can capture a hole from the valence-band top, which frees 1.86 eV. The atoms then move, by 1.1 amu^½ Å in mass-weighted distance, and give 0.17 eV to phonons, so the emission peaks at 1.69 eV. Of that relaxation, 0.07 eV is the correction for the cell's size, mostly for the ions' polarisation beyond it. The motion and its forces are only those within the cell. By the forces that set off that motion, the phonons' mean energy is 39 meV, and so the Huang–Rhys factor is 4.4. That makes the band 0.19 eV wide at half its height in the cold, and 0.24 eV at 300 K. The two states' parabolas cross 4.2 eV up, which is the classical barrier to capture without light. Any error in DD-RSH-CAM's gap passes into these energies. Stiff modes rule the phonons' mean energy, so the Huang–Rhys factor is a lower bound. This isn't the light of a transition within Cu's own d or f shells, which wasn't calculated. This hybrid's light, as it's calculated here, wasn't checked against measurement.", "Where Cu has a partly filled d or f shell, its levels are less sure, since its starting structures and spins come from semilocal functionals, and a hybrid too can misplace such a shell.", "The search can miss holes that are trapped on separate anions, and the hybrid was given a further start for them only where its notes say so, on one choice of atoms. So a state with several holes may lie lower than any here, by some tenths of an eV or more, which would move or add levels on the valence band's side."]}, "run_times": ["HSE06 single point, with a search for lower states, in our DFT code, 2 runs (48 atoms): 131 to 464 s each on 8 vCPUs (Intel Xeon).", "HSE06 relaxation, with a search for lower states, in our DFT code, 11 runs (48 atoms): 143 to 1,087 s each on 8 vCPUs (AMD EPYC, Intel Xeon).", "HSE06 band edges of the host in our DFT code, 2 runs (8 atoms): 6 to 10 s each on 16 vCPUs (AMD EPYC, Intel Xeon).", "HSE06 relaxation of the host's own cell in our DFT code (8 atoms): 13 s on 8 vCPUs (AMD EPYC).", "DD-RSH-CAM single point, with a search for lower states, in our DFT code, 2 runs (48 atoms): 297 to 1,760 s each on 8 vCPUs (AMD EPYC, Intel Xeon).", "DD-RSH-CAM relaxation, with a search for lower states, in our DFT code, 11 runs (48 atoms): 64 to 6,296 s each on 8 vCPUs (AMD EPYC, Intel Xeon).", "DD-RSH-CAM band edges of the host in our DFT code, 2 runs (8 atoms): 11 to 21 s each on 16 vCPUs (Intel Xeon).", "DD-RSH-CAM relaxation of the host's own cell in our DFT code (8 atoms): 36 s on 8 vCPUs (Intel Xeon).", "HSE06 single point of a reference in our DFT code, 2 runs (1 atoms): 14 to 24 s each on 8 vCPUs (AMD EPYC).", "r²SCAN single point, with a search for lower states, in our DFT code, 5 runs (48 atoms): 23 to 181 s each on 8 vCPUs (AMD EPYC, Intel Xeon).", "r²SCAN single point of a reference in our DFT code, 2 runs (1 atoms): 4 to 12 s each on 8 vCPUs (AMD EPYC, Intel Xeon).", "G₀W₀ of the host in our DFT code (8 atoms): 9 s on 16 vCPUs (Intel Xeon).", "G₀W₀ of a doped supercell in our DFT code (48 atoms): 85 s on 16 vCPUs (Intel Xeon)."]}